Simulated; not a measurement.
{"formula": "Li2CeCoH8", "space_group": "P-3m1", "property": "magnetic ground state among collinear orders", "method": {"name": "r²SCAN", "program": "dft", "known_error": "On compounds of Ce, Yb and the actinides in our tests, it told rightly whether a magnet has a net moment or is an antiferromagnet in 29 of 41, and gave moments to 30 of 43 that have no magnetic order. Its competing phases and elements may have used any of our builds. Put on one zero, their energies agreed within 0.13 meV per atom in nine of ten, but about one magnetic run in fifty ended in another state."}, "notes": ["The moments are spins alone, and a site's is that within a sphere whose radius is about 0.4 of its atom's shortest bond.", "r²SCAN leaves the 4f electron of trivalent Ce at the Fermi level, which can make an insulator a metal. A partly filled 4f shell has several states in r²SCAN, and a calculation can end in one that is up to 0.1 eV per atom above the lowest.", "Beside the open 4f shell of trivalent Ce, Eu or Yb, the gap in r²SCAN usually opens at the 4f levels, and was 4 to 8 times too narrow in our tests on five oxides.", "The moment on Ce is the spin alone, without the orbital moment, which opposes the spin and is usually larger."], "caution": "Some of these results are doubtful; see the notes after them.", "values": {"magnetic_order": "ferromagnetic", "kind_of_order_is_decided_in_this_method": false, "net_moment_μB_per_formula_unit": 1.0, "magnetisation_T": 0.12, "site_moments_μB": {"Ce": 0.95}, "list_of_orders": [{"order": "spins opposed in none of the Ce–Ce pairs at 4.37 Å and all at 6.07 Å", "energy_meV_per_magnetic_atom": -110}, {"order": "spins opposed in 2/3 of the Ce–Ce pairs at 4.37 Å and all at 6.07 Å", "energy_meV_per_magnetic_atom": -110}, {"order": "spins opposed in 2/3 of the Ce–Ce pairs at 4.37 Å and none at 6.07 Å", "energy_meV_per_magnetic_atom": -110}, {"order": "parallel spins", "energy_meV_per_magnetic_atom": 0}]}, "structure": {"cell": {"a": 4.374, "c": 6.072}, "sites": [["Li", "2d", "1/3", "2/3", 0.3943], ["Ce", "1a", 0, 0, 0], ["Co", "1b", 0, 0, 0.5], ["H", "2d", "1/3", "2/3", 0.0621], ["H", "6i", 0.1613, 0.8387, 0.648]], "relaxed_in": "r²SCAN", "starting_structure": "a calculated one from the Alexandria database"}, "ground_state": {"method": "r²SCAN", "program": "dft", "energy_above_hull_meV_per_atom": 0}, "notes_on_the_results": {"notes": ["By their coarse meshes of k-points, the list's energies can be several meV off.", "The magnetic order is undecided, since the lowest states are too close to rank with confidence. One of them has opposed spins and no net moment, and the values are for another.", "This is the lowest state found from five collinear starts. The list's distances and energies, per Ce, are from rougher runs with fewer k-points, on the structure relaxed from parallel spins. With the full k-points, and relaxed only where that promised a gain, the best other state lies within 0.1 meV per Ce of it. The list leaves out the state without moments, which lies at +500. In the list, the state at 0 is a metal.", "Started afresh as the opposed orders were, parallel spins lie at −110 meV per Ce too, with another filling of the orbitals. So the differences from parallel spins in the list aren't couplings of the spins, and the order is in doubt."]}}